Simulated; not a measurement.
{"formula": "Ca2LuNbO6", "space_group": "P2_1/c", "property": "electronic permittivity and Born charges", "method": {"name": "HSE06 perturbation theory, with the ions held, on the structure from r²SCAN", "program": "dft", "known_error": "In our tests of HSE06 on 19 crystals without moments, the electronic permittivity was typically 2% from the measured one, and at worst 35% too low."}, "notes": ["The indices and the reflectance, at normal incidence, hold well below the gap and above the vibrations, and the polarisability is by Clausius and Mossotti's relation. A single permittivity is a mean over directions, and the single index and the reflectance follow from the mean electronic permittivity. The principal indices are listed lowest first, and the birefringence is their spread.", "Tensors have x along a and y in the plane of a and b, and a Born tensor is that of the atom at its site's listed position, with a row for each direction of the field. An element's sites are numbered in the structure's order.", "The structure's stability wasn't tested in HSE06.", "The remaining notes are on the crystal's structure and ground state.", "In a wide-gap oxide of Ti, V, Nb, Ta, Mo or W, the gap in r²SCAN is typically 0 to 15% below the measured edge of absorption, by our tests."], "caution": "Some of these results are doubtful; see the notes after them.", "values": {"electronic_permittivity": 4.07, "refractive_index": 2.02, "principal_refractive_indices": [2.004, 2.022, 2.026], "birefringence": 0.022, "reflectance_below_the_gap": 0.114, "electronic_polarisability_Å3_per_formula_unit": 15.4, "electronic_permittivity_tensor": [[4.07, 0, -0.03], [0, 4.1, 0], [-0.03, 0, 4.03]], "born_charges_e": [{"site": "Ca", "mean": 2.41, "tensor": [[2.46, -0.11, -0.1], [-0.18, 2.42, 0.04], [0.05, 0.15, 2.36]]}, {"site": "Lu", "mean": 4.34, "tensor": [[4.27, -0.41, 0.57], [0.3, 4.46, 0.08], [-0.46, 0.26, 4.29]]}, {"site": "Nb", "mean": 6.72, "tensor": [[6.74, -0.36, -0.49], [0.12, 6.76, -0.1], [0.22, -0.19, 6.66]]}, {"site": "O1", "mean": -2.64, "tensor": [[-2.02, -0.01, -0.39], [-0.12, -1.74, 0.18], [-0.4, 0.19, -4.17]]}, {"site": "O2", "mean": -2.65, "tensor": [[-3.26, 1.2, 0.24], [1.22, -2.87, -0.11], [0.26, -0.08, -1.81]]}, {"site": "O3", "mean": -2.66, "tensor": [[-2.69, -1.18, 0.2], [-1.21, -3.43, 0.39], [0.21, 0.38, -1.85]]}]}, "structure": {"cell": {"a": 5.552, "b": 5.766, "c": 9.719, "beta": 124.76}, "sites": [["Ca", "4e", 0.2623, 0.054, 0.7477], ["Lu", "2a", 0, 0, 0], ["Nb", "2d", 0.5, 0, 0.5], ["O", "4e", 0.1546, 0.0432, 0.2634], ["O", "4e", 0.2637, 0.6876, 0.0538], ["O", "4e", 0.3785, 0.213, 0.0617]], "relaxed_in": "r²SCAN", "starting_structure": "a calculated one from the Open Quantum Materials Database"}, "ground_state": {"method": "r²SCAN", "program": "dft", "energy_above_hull_meV_per_atom": 0, "magnetic_order": "none"}, "notes_on_the_results": {"notes": ["Those differ slightly, which adds to the error of any difference between the runs, and can by itself fail a check.", "The field's k-mesh was a little too coarse. So HSE06's response is corrected by two thirds of the change that r²SCAN shows from that mesh to a converged one, since HSE06's electronic permittivity changed by about that share in our tests. Uncorrected, the mean electronic permittivity is 4.04.", "The remaining notes are on the crystal's structure and ground state.", "Learned potentials relaxed some other structures of this formula and put them higher, and DFT didn't calculate them, so one may still be lower."]}, "run_times": {"this_property": ["HSE06 single point (20 atoms, 12 k-points): 16 s on 16 vCPUs (AMD EPYC).", "HSE06 DFPT permittivity and Born charges with their ground state (20 atoms, 12 k-points): 7.6 min on 16 vCPUs (AMD EPYC).", "r²SCAN DFPT permittivity and Born charges with their ground state (20 atoms, 12 k-points): 52 s on 16 vCPUs (AMD EPYC).", "r²SCAN DFPT permittivity and Born charges with their ground state (20 atoms, 36 k-points, further k-points of its own for the field's response): 23 s on 16 vCPUs (AMD EPYC).", "Together these used 2.4 vCPU-hours."]}}